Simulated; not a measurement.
{"formula": "RbAgNpBr6", "space_group": "P-31c", "property": "magnetic ordering temperature, exchange couplings and magnons", "method": {"name": "r²SCAN+U (U = 1 eV on Np) fit to collinear orders' energies, with a classical Monte Carlo", "program": "The DFT code and UppASD 6.0.2", "known_error": "Our tests had too few crystals with such spins to give its error."}, "notes": ["These values belong to the calculated collinear order, which may well not be the real one, and another order would have others.", "The couplings are from the energies of collinear orders, with the relaxed crystal held. 9 runs were made, in cells of up to 36 atoms. The k-meshes have 8 to 32 points.", "The remaining notes are on the crystal's structure and ground state.", "The ground state's moments on neptunium are the spins alone, without the orbital moments that spin–orbit coupling brings. The real moments on neptunium, and their order, may be quite different, or they may vanish.", "r²SCAN+U can choose the wrong magnetic order, or give one to a crystal that really has none."], "caution": "Some of these results are doubtful; see the notes after them.", "structure": {"cell": {"a": 7.211, "c": 15.622}, "sites": [["Rb", "2b", 0, 0, 0], ["Ag", "2c", "1/3", "2/3", 0.25], ["Np", "2d", "2/3", "1/3", 0.25], ["Br", "12i", 0.0113, 0.3635, 0.6459]], "relaxed_in": "r²SCAN+U (U = 1 eV on Np)", "starting_structure": "a calculated one from the Alexandria database"}, "values": {"curie_temperature_K": null}, "ground_state": {"method": "r²SCAN+U", "program": "dft", "energy_above_hull_meV_per_atom": 15, "magnetic_order": "ferromagnetic", "kind_of_order_is_decided_in_this_method": false}, "notes_on_the_results": {"notes": ["The fit is too poor for any of the figures below to be given as a value. Such a misfit comes from couplings of more than two spins, from orbitals that are filled differently in different orders, or from longer couplings than could be fitted.", "They are fitted to E = −Σ J e·e over pairs of unit vectors, so a positive J favours parallel spins. There are 2 couplings, out to 8.9 Å, which take in those of longer bonds. The fit misses the energies by 0.00 meV per spin, where those energies span 0.02 meV per spin. The spins are Np 3.0 μB, by the orders' net moments. Spin–orbit coupling is left out, and the functional describes the f moments of Np badly, so what follows may be far from the truth.", "No coupling reaches 0.01 meV, so its spins are as good as free, and there are no values.", "The remaining notes are on the crystal's structure and ground state.", "The magnetic order is undecided, since the lowest states are too close to rank with confidence. The spins lie 7.2 Å or more apart and hardly couple, so they would be paramagnetic at all but the lowest temperatures."]}, "run_times": {"this_property": ["r²SCAN+U single point, 2 runs (18 atoms, 32 k-points, spin-polarised): 2.2 to 2.9 min each on 4 vCPUs (Intel Xeon).", "r²SCAN+U single point, 7 runs (36 atoms, spin-polarised): from 20 s (16 k-points) to 1.9 min (12 k-points) on 16 vCPUs, summing to 7.0 min.", "Together these used 2.2 vCPU-hours."]}}